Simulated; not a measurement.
{"formula": "MnNiSb", "space_group": "F-43m", "property": "sound speeds, the Debye temperature, and rough estimates of the thermal conductivity", "method": {"name": "Christoffel's equation for sound, starting from the crystal as relaxed in vdW-DF-cx", "program": "VASP 6.6.1", "run_in": "vdW-DF-cx", "by_quantity": ["Debye temperature, longitudinal speed of sound, transverse speed of sound: vdW-DF-cx, from the elastic constants"], "in_general": "The elastic constants, from strained cells in the ground state's own method, give the speeds and the Debye temperature. Cahill's model gives the conductivity of a glass, and Slack's formula a rough one for the crystal, with no scattering calculated and the anharmonicity guessed from Poisson's ratio. In our test on 51 measured crystals, with r²SCAN's elastic constants, Slack's was typically off by a factor of 2.6, either way. The ground state's own program gives the stresses. Our own scripts fit the elastic constants to them, and apply the published formulas."}, "structure": {"cell": {"a": 5.84}, "sites": [["Mn", "4a", 0, 0, 0], ["Ni", "4c", 0.25, 0.25, 0.25], ["Sb", "4b", 0.5, 0.5, 0.5]], "relaxed_in": "vdW-DF-cx", "starting_structure": "a measured one from the Crystallography Open Database"}, "values": {"longitudinal_sound_speed_of_a_polycrystal_in_km/s": 4.98, "shear_sound_speed_of_a_polycrystal_in_km/s": 2.6, "Debye_mean_of_the_sound_speeds_in_km/s": 2.91, "highest_sound_speed_in_any_direction_in_km/s": 5.06, "lowest_sound_speed_in_any_direction_in_km/s": 2.44, "acoustic_impedance_of_a_polycrystal_in_MRayl": 39.1, "Debye_temperature_from_the_elastic_constants_in_K": 340, "least_lattice_thermal_conductivity_at_300_K_by_Cahill's_model_in_W/(m_K)": 0.79, "lattice_thermal_conductivity_at_300_K_by_Slack's_formula_in_W/(m_K)": null}, "notes_on_the_results": {"notes": ["Sound, from the elastic constants by VASP's vdW-DF-cx: in a polycrystal 4.98 km/s lengthwise and 2.60 in shear, from a bulk modulus of 124 GPa, a shear modulus of 53.2 GPa and a density of 7.85 g/cm³. Its acoustic impedance is 39.1 MRayl.", "The three waves' speeds in km/s are 4.87, 2.71 and 2.71 along a. Over all directions they range from 2.44 to 5.06.", "Debye temperature: 340 K, from a mean speed of 2.91 km/s, which is over the single crystal's directions and weights the slowest waves most.", "Cahill's model gives 0.79 W/(m K) at 300 K for the conductivity that its lattice would have as a glass, which is roughly the least that it could have.", "In vdW-DF-cx it is a metal, whose electrons carry and scatter heat, so Slack's estimate is left out."]}, "run_times": {"this_calculation": ["The learned potential PET-OMat, finite-difference Hessian to precondition DFT's relaxation, 3 runs (3 atoms): 1 to 11 s each on 4 vCPUs (Intel Xeon), summing to 21 s.", "VASP, vdW-DF-cx relaxation in a fixed cell for the elastic constants, 3 runs (3 atoms, 18×18×18 k-mesh, spin-polarised): from 3.0 min (1 step) to 22 min (3 steps) on 16 vCPUs, summing to 42 min.", "Together these used 11 vCPU-hours."]}}